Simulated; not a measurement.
{"formula": "PdPtZn", "space_group": "Pm", "property": "surface energy and work function", "of": {"face": "(1 0 0)", "terminations": ["Pd, with Zn at 0.95 Å and Pd at 1.27 Å beneath it as cut", "Zn, with Pt at 0.31 Å beneath it as cut"]}, "method": {"name": "r²SCAN on a slab", "program": "dft", "known_error": "In our r²SCAN tests, work functions were 0.2 eV too low on average and up to 0.7 (37 faces of 16 crystals), and five elements' mean surface energies within 21% of measurement; compounds' are untested."}, "notes": ["The surface stress is rough: in our test on one face of a metal, it went from 0.8 to 1.9 N/m with the mesh and the thickness.", "The cut breaks 21.1 Pd–Pt (2.70 to 3.05 Å), 21.1 Pd–Zn (2.64 to 2.70 Å) and 10.6 Pt–Zn (2.69 Å) bonds per nm², for the two new faces together.", "The slab's two sides differ, so its energy and stress are their means, and any pair of numbers is in the order of the terminations.", "The slab is bare and stoichiometric. A learned potential (PET-OMat) chose its cut and starting positions, from which r²SCAN relaxed it, with its middle held. A reconstruction may have been missed, and no other thickness was tried.", "The values leave out spin–orbit coupling."], "values": {"mean_surface_energy_J_per_m2": 1.55, "work_function_eV": [4.63, 4.84], "mean_tensile_surface_stress_averaged_over_directions_N_per_m": 1.5, "outer_atoms_move_out_from_slab_middle_A": [{"Pd": -0.02}, {"Zn": -0.22}]}, "structure": {"cell": {"a": 4.604, "b": 2.826, "c": 6.703, "beta": 97.36}, "sites": [["Pd", "1a", 0, 0, 0], ["Pd", "1a", 0.2793, 0, 0.6509], ["Pt", "1a", 0.5608, 0, 0.2964], ["Pt", "1b", 0.7794, 0.5, 0.6487], ["Zn", "1b", 0.0704, 0.5, 0.3274], ["Zn", "1b", 0.4922, 0.5, 0.9698]], "relaxed_in": "r²SCAN", "starting_structure": "a calculated one from the Alexandria database", "slab": {"atoms": 18, "thickness_A": 13.7, "surface_cell": {"a": 2.83, "b": 6.7, "gamma": 90.0}}}, "ground_state": {"method": "r²SCAN", "program": "dft", "energy_above_hull_meV_per_atom": 8, "magnetic_order": "none"}, "notes_on_the_results": {"notes": ["Another cut of this face gives 1.58 J/m², as the mean of its two sides."]}, "run_times": {"this_property": ["The learned potential PET-OMat, first guess at the structure, which DFT may not use (6 atoms): 10 s on 4 vCPUs (AMD EPYC).", "The learned potential PET-OMat, screening and relaxations of candidate slabs, 3 runs (at most 112 atoms): from 35 s (1 face) to 3.5 min (13 faces) on 16 vCPUs (AMD EPYC), summing to 5.1 min.", "r²SCAN relaxation in a fixed cell, 5 runs (cell with vacuum): from 19 s (12 atoms, 104 k-points, 4 steps) to 96 s (36 atoms, 39 k-points, 5 steps) on 16 vCPUs, summing to 4.3 min.", "r²SCAN single point, 9 runs: from 15 s (6 atoms, 2,400 k-points) to 78 s (36 atoms, 100 k-points, cell with vacuum) on 16 vCPUs, summing to 5.4 min.", "Together these used 3.9 vCPU-hours.", "These runs were for 5 cuts of its faces together."]}}